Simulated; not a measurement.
{"formula": "KCo5Se8", "space_group": "C2/m", "property": "refractive index and optical absorption", "method": {"name": "r²SCAN by independent particles, moved to HSE06's gap, without excitons, local fields, phonons or spin–orbit coupling", "program": "dft", "known_error": "In our tests on 54 crystals with direct gaps over 1.2 eV, it missed the refractive index measured below the gap by 3% on average, while Abbe numbers were about a quarter too high, and absorption near the edge was often only half the measured."}, "notes": ["The onsets share the error of HSE06's gap. In our tests on eight compounds of Cr, Fe, Co or Ni without moments, HSE06's gap was always wider than the measured one, by 0.5 to 2.3 eV, about as much as it lay above plain r²SCAN's.", "Coordinates of k are in the reciprocal axes of the conventional cell."], "caution": "Some of these results are doubtful; see the notes after them.", "structure": {"cell": {"a": 18.247, "b": 3.528, "c": 8.505, "beta": 105.93}, "sites": [["K", "2a", 0, 0, 0], ["Co", "2d", 0, 0.5, 0.5], ["Co", "4i", 0.1596, 0, 0.4785], ["Co", "4i", 0.2041, 0, 0.8245], ["Se", "4i", 0.0758, 0, 0.642], ["Se", "4i", 0.2608, 0, 0.3462], ["Se", "4i", 0.3241, 0, 0.0161], ["Se", "4i", 0.4138, 0, 0.6674]], "relaxed_in": "r²SCAN", "starting_structure": "a calculated one from the Alexandria database"}, "values": {"refractive_index_at_long_wavelengths": 4.58, "electronic_permittivity": 21.0, "refractive_index_at_589_nm": 3.1, "refractive_index_at_589_nm_by_polarisation": {"at 49° from a": 3.11, "at 33° from c": 2.67, "along b": 3.51}, "birefringence_at_long_wavelengths": 0.725, "birefringence_at_589_nm": 0.846, "abbe_number": null, "onset_of_direct_absorption_at_1_per_μm_eV": 0.96, "onset_above_band_gap_eV": 0.41, "onset_of_direct_absorption_at_10_per_μm_eV": 0.98, "direct_absorption_at_589_nm_per_μm": 55, "efficiency_of_an_ideal_solar_cell_0.5_μm_thick_by_direct_absorption_percent": 12.9}, "ground_state": {"method": "r²SCAN", "program": "dft", "energy_above_hull_meV_per_atom": 21, "magnetic_order": "none"}, "notes_on_the_results": {"notes": ["Every transition is moved up by 0.44 eV, which makes the least direct gap 0.96 eV, as in HSE06. The band gap in HSE06 is 0.55 eV, and without phonons nothing is absorbed between the two.", "The transition across r²SCAN's least direct gap, at a point near k = (0.13, 0.14, −0.3), is weak: its Kane energy 2|p|²/m is 0.55 eV, as a mean over polarisations. No transition at that point up to 3.0 eV higher has a mean Kane energy of 1 eV. But absorption is strong just above that gap, so the transition across the least direct gap doesn't describe the edge.", "The polarisations' onsets lie close together: their spread, from where one reaches 1 per μm to where all do, is 0.03 eV.", "Up to 8 eV, the mean ε₂, smoothed by 0.1 eV, has a peak of 24 at 1.3 eV.", "Light of 589 nm lies above the direct gap, so the index there is the real part of a complex one, which we haven't tested and which can change fast with the wavelength. The mean index doesn't rise from 656 nm to 486, where it is 3.58 and 3.03, so it has no Abbe number.", "Sunlight (AM1.5G) offers 65.0 mA/cm² above the band gap of 0.55 eV, of which a film 500 nm thick on a mirror, with no reflection at its front, absorbs 50.3 by direct transitions. With only the radiative loss of a perfect absorber with that gap, a film's efficiency would be 12.9%.", "Spin–orbit coupling, which is left out, narrows the least direct gap by 0.07 eV, and may move the onsets by as much.", "If this gap lies between the filled and the empty d levels of Co, HSE06 may overstate it, since in pyrite it sets such levels over 1 eV farther apart than GW does (Zhang and Jiang, 2021, Front. Chem. 9, 747972). The onsets would then be too high, and the index too low.", "The remaining notes are on the crystal's structure and ground state.", "In r²SCAN, a gap as narrow as this crystal's is often half the real one, or less."]}, "run_times": {"this_property": ["HSE06 single point with band energies, 6 runs (14 atoms, 80 k-points): from 53 s (bands at 5 k-points) to 1.7 min (bands at 15 k-points) on 16 vCPUs (Intel Xeon), summing to 7.5 min.", "HSE06 single point (14 atoms, 80 k-points): 51 s on 16 vCPUs (Intel Xeon).", "r²SCAN single point with independent-particle optics (14 atoms, 144 k-points, 188 bands, k·p interpolation between the k-points): 1.9 min on 4 vCPUs (AMD EPYC).", "r²SCAN single point with independent-particle optics (14 atoms, 144 k-points, 1 k-point for the optics, 45 empty bands): 34 s on 4 vCPUs (AMD EPYC).", "Together these used 2.4 vCPU-hours."]}}